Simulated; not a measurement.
{"formula": "BaSr2Po3", "space_group": "P-3m1", "property": "electric field gradients and quadrupole couplings", "method": {"name": "r²SCAN+rVV10", "program": "dft", "known_error": "In our tests on 74 crystals, 83 quadrupole couplings of various elements lay typically 10% from the measured ones, and within 25% four times in five, though small ones can be far off."}, "notes": ["The gradients are for atoms at rest. Vzz is the tensor's principal value of largest size. A coupling is the size of eQVzz/h, for the isotope's tabulated quadrupole moment Q (Stone, IAEA, INDC(NDS)-0833, 2021). A site's number counts its element's sites in the structure's order.", "Spin–orbit coupling is left out, which can move the gradients at and beside Po. In our tests it moved some heavy elements' by next to nothing, and Bi's in Bi₂Se₃ by over half.", "We haven't compared a gradient at Po1 and Po2 with measurement, so the known error doesn't cover it.", "The remaining notes are on the crystal's structure and ground state.", "Nearly all the compounds of Po from which the hull is built are copies of like elements' compounds, so a missing competing phase is likelier than usual.", "Without spin–orbit coupling, the gap in r²SCAN+rVV10 of a compound of Pb, Bi or Po can be far wider than the real one, as it is in PbTe and Bi₂Te₃.", "With spin–orbit coupling a gap in r²SCAN+rVV10 is usually too narrow, so it needn't be nearer the real one than the gap without."], "values": {"sites": {"Ba": {"Vzz_1e21_V_per_m2": -1.23, "asymmetry": 0.0, "Vzz_axis": "along c", "isotope": "137Ba", "quadrupole_coupling_size_MHz": 7.04, "highest_NQR_line_MHz": 3.52}, "Sr": {"Vzz_1e21_V_per_m2": 0.31, "asymmetry": 0.0, "isotope": "87Sr", "quadrupole_coupling_size_MHz": 2.26, "highest_NQR_line_MHz": 0.376}, "Po1": {"Vzz_1e21_V_per_m2": -3.59, "asymmetry": 0.0}, "Po2": {"Vzz_1e21_V_per_m2": 0.92, "asymmetry": 0.0}}}, "structure": {"cell": {"a": 4.895, "c": 11.999}, "sites": [["Ba", "1a", 0, 0, 0], ["Sr", "2d", "1/3", "2/3", 0.3386], ["Po", "1b", 0, 0, 0.5], ["Po", "2d", "1/3", "2/3", 0.8222]], "relaxed_in": "r²SCAN+rVV10", "starting_structure": "a guess, made by putting other elements into another crystal's structure, with its cell estimated from like compounds, by learned potentials and a fit to DFT's volumes"}, "ground_state": {"method": "r²SCAN+rVV10", "program": "dft", "energy_above_hull_meV_per_atom": 5, "magnetic_order": "none"}, "run_times": {"this_property": ["r²SCAN+rVV10 single point with electric field gradients (6 atoms, 243 k-points): 35 s on 4 vCPUs (Intel Xeon)."]}}